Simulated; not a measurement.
{"formula": "Ba2CaTeO6", "space_group": "Fm-3m", "property": "point defect", "of": {"defect": "K on Ba's site"}, "method": {"name": "HSE06 supercell at one k-point, with the atoms held where r²SCAN left them after a search in PBEsol, and corrected for its size", "program": "VASP 6.6.1, with our DFT code for the band gap and the permittivities, and pydefect 0.10.1 for the correction", "known_error": "Only two deep acceptors' levels were checked, which were 0.06 and 0.13 eV deeper than measured; it binds localised holes less deeply than our study in r²SCAN, by up to 2 eV in the widest gaps."}, "notes": ["Charges from +1 to −1 were calculated, in a supercell of 60 atoms whose images lie 10.3 Å apart. There, at one mean-value k-point, away from Γ, VASP relaxed nine defect structures with PBEsol, and then, with r²SCAN, the best at each charge that the defect held. A relaxation stops, often at its first step in the second functional, once it is predicted to gain under 4 meV more in the first or 8 meV in the second, and that gain is counted. One that runs out of steps may have up to 50 meV left. The size correction (after Kumagai and Oba) uses a static permittivity of 17.1.", "Only the nearest neighbours are listed, so longer bonds may be left out.", "The remaining notes are on the crystal's structure and ground state.", "The gap in r²SCAN is typically 20 to 30% too narrow, by our tests."], "caution": "Some of these results are doubtful; see the notes after them.", "structure": {"cell": {"a": 8.409}, "sites": [["Ba", "8c", 0.25, 0.25, 0.25], ["Ca", "4a", 0, 0, 0], ["Te", "4b", 0.5, 0.5, 0.5], ["O", "24e", 0.2705, 0, 0]], "relaxed_in": "r²SCAN", "starting_structure": "a calculated one from the Materials Project"}, "values": {"host_band_gap_eV": 5.22, "stable_charges": [0, -1], "further_charges_may_be_stable": true, "transition_levels": [{"charges": "0/-1", "above_valence_band_eV": null, "below_conduction_band_eV": null}]}, "ground_state": {"method": "r²SCAN", "program": "our DFT code", "energy_above_hull_meV_per_atom": 0, "magnetic_order": "none"}, "notes_on_the_results": {"notes": ["VASP then ran HSE06 on two of the defect's structures and on the perfect cell, with the atoms held. Those are the states that were stable in r²SCAN or might become so, and the hybrid hasn't tested any other charge. The valence-band top is the perfect cell's highest level, moved by r²SCAN's step from its k-point to the true top, and the gap of 5.2 eV is HSE06's by our DFT code. These values leave out spin–orbit coupling, which hardly changes the ground state's gap.", "As the Fermi level rises through the gap, the defect's charge goes from 0 to −1. (0/−1) isn't settled: at a charge of 0, the study in r²SCAN, with self-interaction taken out, traps its hole, and the hybrid binds it less than that study does, and by under 0.6 eV if at all, on a structure from that study. It isn't known whether the defect can turn positive.", "Counting from the valence-band top, the study from r²SCAN's energies, in the same gap, has (0/−1) at 0.82 eV. That study's energy at a charge of 0 isn't plain r²SCAN's, whose self-interaction tends to spread a carrier. The trapped hole's energy is taken from its orbital, as calculated in the same structure without that carrier.", "At a charge of −1, it has 12 O at 3.03 to 3.06 Å, 4 Ca at 3.59 Å and 4 Te at 3.66 Å, where Ba had 12 O at 2.98 Å, 4 Ca at 3.64 Å and 4 Te at 3.64 Å.", "With self-interaction taken out, the study in r²SCAN traps a hole 0.82 eV from the valence-band top, at a charge of 0. Methods can differ by half an eV or more on such a carrier, even on one structure.", "These further numbers aren't settled. A state at a charge of 0 isn't counted, since a carrier is bound less than in r²SCAN with its self-interaction taken out. If it is counted, then by HSE06's own states, at 0 and −1, (0/−1) lies 0.37 eV above the valence-band top.", "No starting structure put a second hole into the first one's distortion, so a state with two may lie lower than any here, which would deepen its level or add one.", "HSE06 often makes so wide a gap too narrow, by a few tenths of an eV or, in the widest, by over 2 eV, so levels may lie further from one edge or both than is given, and one just inside the true gap may be missed."]}, "run_times": {"this_property": ["Our DFT code, HSE06 single point with band energies (10 atoms, 4×4×4 k-mesh, bands at 1 k-point): 30 s on 16 vCPUs (AMD EPYC).", "Our DFT code, r²SCAN single point with band energies (10 atoms, 5×5×5 k-mesh, bands at 4 k-points): 4 s on 4 vCPUs (AMD EPYC).", "Our DFT code, r²SCAN DFPT Γ-point phonons, permittivity and Born charges with their ground state (10 atoms, 4×4×4 k-mesh, further k-points of its own for the field's response): 63 s on 4 vCPUs (Intel Xeon Platinum 8488C).", "pydefect, finite-size charge corrections, 16 runs: 2 to 3 s each on 4 vCPUs, summing to 37 s.", "Its runs, timed or not, include those on the perfect crystal, and the semilocal search for the defect's structures."]}}